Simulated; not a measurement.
{"series": "ZnO with n Ca on cation sites, in a cell of 48 formula units, as a film at -1% strain", "what_changes": "the number n", "about": "These values are gathered from the members' own records, and the series may have further members that aren't given here. A pair of members is compared in the methods that have both. The methods disagree on it if two put it in opposite orders, each by more than any stated margin, and it's otherwise too close to tell if one is within that margin. Signs are counted likewise. A percentage is null where the mean size is within the margin. Agreement between methods doesn't show that they're right.", "quantities": [{"quantity": "the wurtzite phase's gap, in eV", "methods_and_checks": ["DFT, from structures that the learned potential PET-MAD proposed. Each semilocal functional has its own relaxations, and any other method is a single point on those of r²SCAN+rVV10. A film is a bulk cell, strained from its own composition's stress-free wurtzite phase. The gap counts a defect's level. The nearest checks against measurements follow. The HSE06 gap, against AlScN, AlBN, AlYN and ZnMgO films: 12% off on 13 values (mark 10%); the changes are 39% off; 7 of 8 go the right way. This missed our marks."], "members": [{"member": "n = 0 (Zn48O48)", "r²SCAN+rVV10": 1.2, "r²SCAN": 1.25, "PBEsol": 0.71, "LDA": 0.8, "HSE06": 2.56, "G₀W₀@r²SCAN": 3.09}, {"member": "n = 4 (Zn44Ca4O48)", "r²SCAN+rVV10": 1.44, "r²SCAN": 1.49, "PBEsol": 0.96, "LDA": 1.05, "HSE06": 2.77}, {"member": "n = 12 (Zn36Ca12O48)", "r²SCAN+rVV10": 1.9, "r²SCAN": 1.94, "PBEsol": 1.43, "LDA": 1.52, "HSE06": 3.19}], "agreement": {"margin": 0.03, "all methods": {"on_each_member's_sign": {"agree": 3, "disagree": 0}, "on_each_pair's_order": {"agree": 3, "disagree": 0}}, "r²SCAN against r²SCAN+rVV10": {"on_each_member's_sign": {"agree": 3, "disagree": 0}, "on_each_pair's_order": {"agree": 3, "disagree": 0}, "mean_difference": 0.0467, "mean_absolute_difference_as_percent_of_the_mean_size": 3.1, "mean_absolute_difference_in_changes_between_members_as_percent_of_their_mean_size": 1.4}, "PBEsol against r²SCAN+rVV10": {"on_each_member's_sign": {"agree": 3, "disagree": 0}, "on_each_pair's_order": {"agree": 3, "disagree": 0}, "mean_difference": -0.48, "mean_absolute_difference_as_percent_of_the_mean_size": 31.7, "mean_absolute_difference_in_changes_between_members_as_percent_of_their_mean_size": 2.9}, "LDA against r²SCAN+rVV10": {"on_each_member's_sign": {"agree": 3, "disagree": 0}, "on_each_pair's_order": {"agree": 3, "disagree": 0}, "mean_difference": -0.39, "mean_absolute_difference_as_percent_of_the_mean_size": 25.8, "mean_absolute_difference_in_changes_between_members_as_percent_of_their_mean_size": 2.9}, "HSE06 against r²SCAN+rVV10": {"on_each_member's_sign": {"agree": 3, "disagree": 0}, "on_each_pair's_order": {"agree": 3, "disagree": 0}, "mean_difference": 1.33, "mean_absolute_difference_as_percent_of_the_mean_size": 87.7, "mean_absolute_difference_in_changes_between_members_as_percent_of_their_mean_size": 10.0}}}, {"quantity": "the barrier to uniform reversal by the layered hexagonal structure, in meV per formula unit", "methods_and_checks": ["DFT, from structures that the learned potential PET-MAD proposed. Each semilocal functional has its own relaxations, and any other method is a single point on those of r²SCAN+rVV10. A film is a bulk cell, strained from its own composition's stress-free wurtzite phase. A barrier is its top over the starting state, so it leaves out the larger climb from any lower structure on the way. Barriers have no measured values. The nearest checks against measurements follow, for r²SCAN+rVV10. The steepest slope of a uniform reversal's energy against its polarisation, in stress-free cells, against alloy films' coercive fields: 4.0 times as large on 9 values (mark 50%). This missed our marks. In clamped AlScN it's 6 times. Films switch by nuclei and moving walls. That slope's relative changes, against those of coercive fields: the changes are 39% off; 12 of 14 go the right way. This met our marks."], "members": [{"member": "n = 0 (Zn48O48)", "r²SCAN+rVV10": 313.3, "r²SCAN": 306.3, "PBEsol": 302.7, "LDA": 331.6, "HSE06": 344.3, "RPA@r²SCAN": 342.1}, {"member": "n = 4 (Zn44Ca4O48)", "r²SCAN+rVV10": 272.2, "r²SCAN": 265.8, "PBEsol": 261.5, "LDA": 285.7, "HSE06": 299.2}, {"member": "n = 12 (Zn36Ca12O48)", "note": "Its own record lists a doubt. In r²SCAN the band by the layered hexagonal structure settled on another way than in r²SCAN+rVV10, so its top (200.7 meV per formula unit) isn't counted as this route's barrier. In PBEsol the band by the layered hexagonal structure settled on another way than in r²SCAN+rVV10, so its top (202.4 meV per formula unit) isn't counted as this route's barrier.", "r²SCAN+rVV10": 169.7, "LDA": 197.8, "HSE06": 268.0}], "agreement": {"margin": 2.0, "all methods": {"on_each_member's_sign": {"agree": 3, "disagree": 0}, "on_each_pair's_order": {"agree": 3, "disagree": 0}}, "LDA against r²SCAN+rVV10": {"on_each_member's_sign": {"agree": 3, "disagree": 0}, "on_each_pair's_order": {"agree": 3, "disagree": 0}, "mean_difference": 20.0, "mean_absolute_difference_as_percent_of_the_mean_size": 7.9, "mean_absolute_difference_in_changes_between_members_as_percent_of_their_mean_size": 10.2}, "HSE06 against r²SCAN+rVV10": {"on_each_member's_sign": {"agree": 3, "disagree": 0}, "on_each_pair's_order": {"agree": 3, "disagree": 0}, "mean_difference": 52.1, "mean_absolute_difference_as_percent_of_the_mean_size": 20.7, "mean_absolute_difference_in_changes_between_members_as_percent_of_their_mean_size": 49.7}, "r²SCAN against r²SCAN+rVV10": {"on_each_member's_sign": {"agree": 2, "disagree": 0}, "on_each_pair's_order": {"agree": 1, "disagree": 0}, "mean_difference": -6.7, "mean_absolute_difference_as_percent_of_the_mean_size": 2.3, "mean_absolute_difference_in_changes_between_members_as_percent_of_their_mean_size": 1.5}, "PBEsol against r²SCAN+rVV10": {"on_each_member's_sign": {"agree": 2, "disagree": 0}, "on_each_pair's_order": {"agree": 1, "disagree": 0}, "mean_difference": -10.7, "mean_absolute_difference_as_percent_of_the_mean_size": 3.6, "mean_absolute_difference_in_changes_between_members_as_percent_of_their_mean_size": 0.2}}}, {"quantity": "the barrier on the lowest free path found, in meV per formula unit", "methods_and_checks": ["DFT, from structures that the learned potential PET-MAD proposed. Each semilocal functional has its own relaxations, and any other method is a single point on those of r²SCAN+rVV10. A film is a bulk cell, strained from its own composition's stress-free wurtzite phase. A barrier is its top over the starting state, so it leaves out the larger climb from any lower structure on the way. On a free path the rows of atoms needn't reverse in step, so its barrier depends on the cell's size. The main method is r²SCAN+rVV10. The other methods have only the saddle that is highest in the main one. Barriers have no measured values. The nearest checks against measurements follow, for r²SCAN+rVV10. The steepest slope of a uniform reversal's energy against its polarisation, in stress-free cells, against alloy films' coercive fields: 4.0 times as large on 9 values (mark 50%). This missed our marks. In clamped AlScN it's 6 times. Films switch by nuclei and moving walls. That slope's relative changes, against those of coercive fields: the changes are 39% off; 12 of 14 go the right way. This met our marks."], "members": [{"member": "n = 0 (Zn48O48)", "r²SCAN+rVV10": 75.1, "r²SCAN": 68.5, "PBEsol": 65.9, "LDA": 74.6, "HSE06": 64.0}, {"member": "n = 4 (Zn44Ca4O48)", "r²SCAN+rVV10": 62.3, "r²SCAN": 56.1, "PBEsol": 53.9, "LDA": 61.8, "HSE06": 50.7}, {"member": "n = 12 (Zn36Ca12O48)", "r²SCAN+rVV10": 48.2, "r²SCAN": 42.7, "PBEsol": 41.6, "LDA": 48.5, "HSE06": 37.3}], "agreement": {"margin": 2.0, "all methods": {"on_each_member's_sign": {"agree": 3, "disagree": 0}, "on_each_pair's_order": {"agree": 3, "disagree": 0}}, "r²SCAN against r²SCAN+rVV10": {"on_each_member's_sign": {"agree": 3, "disagree": 0}, "on_each_pair's_order": {"agree": 3, "disagree": 0}, "mean_difference": -6.1, "mean_absolute_difference_as_percent_of_the_mean_size": 9.9, "mean_absolute_difference_in_changes_between_members_as_percent_of_their_mean_size": 4.1}, "PBEsol against r²SCAN+rVV10": {"on_each_member's_sign": {"agree": 3, "disagree": 0}, "on_each_pair's_order": {"agree": 3, "disagree": 0}, "mean_difference": -8.07, "mean_absolute_difference_as_percent_of_the_mean_size": 13.0, "mean_absolute_difference_in_changes_between_members_as_percent_of_their_mean_size": 9.7}, "LDA against r²SCAN+rVV10": {"on_each_member's_sign": {"agree": 3, "disagree": 0}, "on_each_pair's_order": {"agree": 3, "disagree": 0}, "mean_difference": -0.233, "mean_absolute_difference_as_percent_of_the_mean_size": 0.7, "mean_absolute_difference_in_changes_between_members_as_percent_of_their_mean_size": 3.0}, "HSE06 against r²SCAN+rVV10": {"on_each_member's_sign": {"agree": 3, "disagree": 0}, "on_each_pair's_order": {"agree": 3, "disagree": 0}, "mean_difference": -11.2, "mean_absolute_difference_as_percent_of_the_mean_size": 18.1, "mean_absolute_difference_in_changes_between_members_as_percent_of_their_mean_size": 2.6}}}, {"quantity": "the polarisation that reverses by the layered hexagonal structure, in μC/cm²", "methods_and_checks": ["DFT, from structures that the learned potential PET-MAD proposed. Each semilocal functional has its own relaxations, and any other method is a single point on those of r²SCAN+rVV10. A film is a bulk cell, strained from its own composition's stress-free wurtzite phase. The nearest checks against measurements follow, for r²SCAN+rVV10. The polarisation, against the remanent one of AlScN, AlBN, AlYN, AlGdN, GaScN and ZnMgO films: 7% off on 15 values (mark 10%); the changes are 37% off; 6 of 6 go the right way. This met our marks."], "members": [{"member": "n = 0 (Zn48O48)", "r²SCAN+rVV10": 90.0, "r²SCAN": 89.2, "PBEsol": 89.9, "LDA": 92.6}, {"member": "n = 4 (Zn44Ca4O48)", "r²SCAN+rVV10": 85.5, "r²SCAN": 84.8, "PBEsol": 85.9, "LDA": 88.4}, {"member": "n = 12 (Zn36Ca12O48)", "r²SCAN+rVV10": 75.3, "r²SCAN": 75.6, "PBEsol": 77.3, "LDA": 78.8}], "agreement": {"margin": 0.3, "all methods": {"on_each_member's_sign": {"agree": 3, "disagree": 0}, "on_each_pair's_order": {"agree": 3, "disagree": 0}}, "r²SCAN against r²SCAN+rVV10": {"on_each_member's_sign": {"agree": 3, "disagree": 0}, "on_each_pair's_order": {"agree": 3, "disagree": 0}, "mean_difference": -0.4, "mean_absolute_difference_as_percent_of_the_mean_size": 0.7, "mean_absolute_difference_in_changes_between_members_as_percent_of_their_mean_size": 7.5}, "PBEsol against r²SCAN+rVV10": {"on_each_member's_sign": {"agree": 3, "disagree": 0}, "on_each_pair's_order": {"agree": 3, "disagree": 0}, "mean_difference": 0.767, "mean_absolute_difference_as_percent_of_the_mean_size": 1.0, "mean_absolute_difference_in_changes_between_members_as_percent_of_their_mean_size": 14.3}, "LDA against r²SCAN+rVV10": {"on_each_member's_sign": {"agree": 3, "disagree": 0}, "on_each_pair's_order": {"agree": 3, "disagree": 0}, "mean_difference": 3.0, "mean_absolute_difference_as_percent_of_the_mean_size": 3.6, "mean_absolute_difference_in_changes_between_members_as_percent_of_their_mean_size": 6.1}}}]}